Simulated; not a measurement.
{"material": "ZrO2 with Ti on 6.25% of the cation sites, as a (001) film at +2% biaxial strain", "series": ["Fluorite oxides with 2 Ti on cation sites, in a cell of 32 formula units, as a (001) film at +2% strain: the host changes", "ZrO2 with 2 X on cation sites, in a cell of 32 formula units, as a (001) film at +2% strain: the element X changes", "ZrO2 with 2 Ti on cation sites, in a cell of 32 formula units, as a (001) film: the strain changes", "ZrO2 with n Ti on cation sites, in a cell of 32 formula units, as a (001) film at +2% strain: the number n changes"], "method": "Plane-wave PAW DFT in our DFT code, with static nuclei, in a neutral periodic cell of 32 formula units, Zr30Ti2O64. Structures were searched with the learned potential PET-MAD, which also proposed the steps, and relaxed on r²SCAN+rVV10's forces at the k-point (¼, ¼, ¼). Values in r²SCAN, PBEsol and LDA are each relaxed again in that functional, on its own lattice, and HSE06's are single points on the r²SCAN+rVV10 structures. Energies, gaps and charges are taken on four k-points that include Γ, after a search for lower electronic states, which also tries spin in the main method, and in the others if the gap is narrow. A gap is between the last filled and the first empty level there, a defect's included. The smooth cutoff is centred at 570 eV, or 510 eV in HSE06. The film is a bulk cell with no surfaces, whose plane is held at this strain from the same composition's stress-free polar phase (positive is tensile). It can stretch and shear out of that plane. The polar phase's long axis is a, its polar and spacer layers alternate along b, and its polar axis is c. Space groups are those of the pure oxides. The starting state was tested for a plateau by relaxing its atoms further, towards 0.001 eV/Å, and then its cell if they moved, and any fall of over 0.5 meV per formula unit was kept. The reversed states and any minimum on a route weren't tested so. The cations are in one fixed quasi-random arrangement. Coordinations are Hoppe's effective ones, with their weighted bond lengths. The dopants' and vacancies' sites aren't searched again in the reversed state, so it can differ in energy. Uniform reversal is a climbing elastic band on which the rows of anions along c are held in step, as is the ions' net shift along a and b. The atoms are otherwise free. A barrier is its top over the starting state. That top wasn't tested for a second unstable direction, so a lower way may lie beside it. The polarisation is half the charge that a reversal moves along c, by Berry phases. Those phases, and the images' and the reversed state's energies, are at (¼, ¼, ¼). The steepest slope is the field along c at which the band's own path would run downhill throughout. Nothing is relaxed in a field, so it only estimates the intrinsic coercive field. Real films switch by nuclei and moving walls, at lower fields. The free path holds no atoms, and its barrier depends on the cell's size. It was searched with PET-MAD, on which its way between the saddles rests. The other methods have only the saddle that is highest in the main one.", "known_errors": ["The checks against measurements give mean differences, for r²SCAN+rVV10 unless another method is named. Our marks were set beforehand. A value's is in brackets, and changes between compositions or stresses have to be within 50% of their size, with 80% going the right way.", "The polarisation by the tetragonal route, against spontaneous ones inferred from Y-doped HfO2 films: 12% off on 3 values (mark 20%). This met our marks.", "That polarisation, against √3 times the remanent one of (111) HfO2 films with Ce, Y or Zr: 2.1 times as large on 5 values (mark 20%); the changes are 46% off; 2 of 2 go the right way. This missed our marks. A remanent value counts only the part of a film that is polar and switches.", "The steepest slope of a uniform reversal's energy against its polarisation, on the route where it's least, against the coercive fields along c of (111) HfO2 films with Ce, Y or Zr: 7.7 times as large on 5 values (mark 50%). This missed our marks. Films switch by nuclei and moving walls.", "Barriers have no measured values. Other dopants weren't checked, nor the effects of vacancies or strain.", "VASP's r²SCAN+rVV10 differs by 4% on 22 barriers (of 74 meV per formula unit on average).", "In undoped crystals, on 24 barriers (of 106 meV per formula unit on average), the differences from the RPA are 5% for r²SCAN+rVV10, 7% for r²SCAN, 5% for PBEsol, 9% for LDA and 12% for HSE06.", "The free path is searched twice, the second time harder, and the lower sound one is kept. ", "Our DFT code warns that the Berry phases' mesh is coarse, but 2×2×4 k-points changed 15 polarisations by 0.3% at most.", "Another quasi-random arrangement of the dopants changed 48 uniform barriers by 11% on average, and 37 meV per formula unit at most."], "doubts": ["Some of these results are doubtful; see the notes after them."], "starting_state": {"r²SCAN+rVV10": {"a_b_c_A": [5.37, 5.141, 5.02], "angles_deg": [90.5, 90.0, 90.0], "volume_per_cation_site_A3": 34.64, "by_element": {"Ti": {"coordination": 5.3, "bond_A": 1.975, "bader_charge_e": 2.35}, "Zr": {"coordination": 6.5, "bond_A": 2.148, "bader_charge_e": 2.69}, "O": {"coordination": 3.2, "bond_A": 2.135, "bader_charge_e": -1.33}}, "mean_anion_shifts_from_fluorite_A": {"tetragonal_along_a": 0.397, "polar_along_c": 0.238, "antipolar_along_c": 0.256}, "mean_stress_in_the_plane_GPa": 6.9}, "gap_eV": {"r²SCAN+rVV10": 3.5, "HSE06": 4.76}}, "uniform_reversal": {"by the tetragonal structure": {"motion": "The threefold oxygens go back through their fluorite sites, and the same layers end polar.", "barrier_meV_per_formula_unit": null, "polarisation_uC_per_cm2": {"r²SCAN+rVV10": 41.7, "r²SCAN": 37.8, "PBEsol": 43.2, "LDA": 47.9}, "reversed_state's_energy_meV_per_formula_unit": {"r²SCAN+rVV10": 3.6, "r²SCAN": 3.9, "PBEsol": 3.3, "LDA": 3.0}, "no_field": "The r²SCAN+rVV10 band left this route.", "r²SCAN+rVV10": {"tetragonal_minimum": "none, so the band may pass by other structures", "note": "A structure on the way lies below both polar states, so they're only metastable against it.", "anions'_mean_travel_against_the_cations_A": 0.48, "effective_charge_of_an_anion_over_that_travel_e": -1.88, "images": {"charge_switched_uC_per_cm2": [0.0, 4.3, 9.6, 13.4, 16.8, 24.9, 31.3, 37.2, 42.0, 41.8, 41.7, 41.7, 41.7, 41.5, 41.3, 41.0, 40.6, 40.0, 44.9, 50.9, 57.5, 63.9, 69.8, 72.8, 77.8, 81.7, 83.4], "energy_meV_per_formula_unit": [0.0, 3.8, 7.3, 4.7, -0.5, 1.6, -9.4, -31.5, -32.7, -12.9, 4.3, 14.7, 20.1, 20.9, 13.9, -0.8, -21.1, -39.6, -32.2, -9.6, 4.8, 5.7, 4.0, 10.0, 13.3, 8.3, 3.6], "largest_force_left_eV_per_A": 0.08}}, "top": {"r²SCAN+rVV10": {"a_b_c_A": [5.37, 5.141, 5.048], "angles_deg": [90.0, 85.2, 90.0], "volume_per_cation_site_A3": 34.72, "by_element": {"Ti": {"coordination": 4.2, "bond_A": 1.891, "bader_charge_e": 2.33}, "Zr": {"coordination": 6.1, "bond_A": 2.13, "bader_charge_e": 2.69}, "O": {"coordination": 3.0, "bond_A": 2.115, "bader_charge_e": -1.33}}, "mean_anion_shifts_from_fluorite_A": {"tetragonal_along_a": 0.358, "polar_along_c": -0.001, "antipolar_along_c": -0.021}, "mean_stress_in_the_plane_GPa": 4.8}, "gap_eV": {"r²SCAN+rVV10": 3.82, "HSE06": 5.09}}}, "with the layers changing roles": {"motion": "The spacer layers turn polar as the polar ones turn into spacers. Halfway is the Pbcn structure, or the tetragonal one where the antipolar shift vanishes.", "barrier_meV_per_formula_unit": {"r²SCAN+rVV10": 6.7, "r²SCAN": 2.1, "PBEsol": 5.6, "LDA": 11.8}, "HSE06_along_the_band": {"about": "The r²SCAN+rVV10 top is image 4, where the start is 0. HSE06 was run on each inner image whose r²SCAN+rVV10 energy over the start is positive and exceeds 80% of HSE06's at that top, and its highest counts as its top. Its own path wasn't relaxed.", "energy_by_image_meV_per_formula_unit": {"1": -0.7, "2": -0.4, "3": -1.3, "4": -1.6, "5": -10.0, "7": -19.4, "15": -17.7, "17": -10.2, "18": -4.7, "19": -1.2, "20": -0.4, "21": -0.8}}, "polarisation_uC_per_cm2": {"r²SCAN+rVV10": 41.3, "r²SCAN": 37.3, "PBEsol": 42.8, "LDA": 47.4}, "steepest_slope_as_a_field_there_and_back_MV_per_cm": {"r²SCAN+rVV10": [29.6, 22.4], "r²SCAN": [30.7, 23.4], "PBEsol": [32.2, 25.5], "LDA": [33.8, 26.5]}, "reversed_state's_energy_meV_per_formula_unit": {"r²SCAN+rVV10": 0.0, "r²SCAN": 0.0, "PBEsol": 0.0, "LDA": 0.0}, "antipolar_shift_near_halfway_A": {"r²SCAN+rVV10": 0.26, "r²SCAN": 0.27, "PBEsol": 0.26, "LDA": 0.26}, "r²SCAN+rVV10": {"note": "A structure on the way lies below both polar states, so they're only metastable against it.", "anions'_mean_travel_against_the_cations_A": 0.475, "effective_charge_of_an_anion_over_that_travel_e": -1.88, "images": {"charge_switched_uC_per_cm2": [0.0, 2.7, 5.5, 8.7, 9.3, 14.3, 18.9, 24.6, 29.8, 34.7, 38.8, 42.8, 45.1, 49.9, 54.9, 59.5, 65.2, 67.9, 70.6, 73.9, 77.1, 79.9, 82.6], "energy_meV_per_formula_unit": [0.0, 2.0, 5.0, 6.7, 6.7, 1.5, -0.8, 0.3, -7.0, -23.8, -44.0, -54.0, -37.0, -16.2, -2.9, 0.7, -1.6, 1.5, 5.5, 6.7, 5.0, 2.0, 0.0], "largest_force_left_eV_per_A": 0.07}}, "top": {"r²SCAN+rVV10": {"a_b_c_A": [5.37, 5.141, 5.042], "angles_deg": [90.6, 87.8, 90.0], "volume_per_cation_site_A3": 34.77, "by_element": {"Ti": {"coordination": 5.3, "bond_A": 1.962, "bader_charge_e": 2.36}, "Zr": {"coordination": 6.3, "bond_A": 2.137, "bader_charge_e": 2.69}, "O": {"coordination": 3.1, "bond_A": 2.125, "bader_charge_e": -1.33}}, "mean_anion_shifts_from_fluorite_A": {"tetragonal_along_a": 0.408, "polar_along_c": 0.186, "antipolar_along_c": 0.257}, "mean_stress_in_the_plane_GPa": 4.9}, "gap_eV": {"r²SCAN+rVV10": 3.53, "HSE06": 4.79}}}, "across the cation planes": {"motion": "The threefold oxygens go on through a plane of cations, by the Pbcm structure. That moves charge the opposite way to the other two routes.", "barrier_meV_per_formula_unit": {"r²SCAN+rVV10": 140.1, "r²SCAN": 164.3, "PBEsol": 140.6, "LDA": 123.0, "HSE06": 187.7}, "polarisation_uC_per_cm2": {"r²SCAN+rVV10": 74.8, "r²SCAN": 78.0, "PBEsol": 73.9, "LDA": 71.1}, "steepest_slope_as_a_field_there_and_back_MV_per_cm": {"r²SCAN+rVV10": [13.2, 13.2], "r²SCAN": [14.7, 14.7], "PBEsol": [13.6, 13.6], "LDA": [13.1, 13.0]}, "reversed_state's_energy_meV_per_formula_unit": {"r²SCAN+rVV10": 0.2, "r²SCAN": 0.2, "PBEsol": 0.2, "LDA": 0.2}, "r²SCAN+rVV10": {"anions'_mean_travel_against_the_cations_A": 0.78, "effective_charge_of_an_anion_over_that_travel_e": -2.07, "images": {"charge_switched_uC_per_cm2": [0.0, 9.0, 20.6, 35.5, 53.9, 74.8, 95.9, 114.5, 129.3, 140.6, 149.5], "energy_meV_per_formula_unit": [0.0, 8.6, 36.1, 78.3, 120.5, 140.1, 120.1, 77.1, 34.9, 8.7, 0.2], "largest_force_left_eV_per_A": 0.03}}, "top": {"r²SCAN+rVV10": {"a_b_c_A": [5.37, 5.141, 4.849], "volume_per_cation_site_A3": 33.47, "by_element": {"Ti": {"coordination": 5.5, "bond_A": 2.002, "bader_charge_e": 2.33}, "Zr": {"coordination": 6.4, "bond_A": 2.162, "bader_charge_e": 2.68}, "O": {"coordination": 3.1, "bond_A": 2.137, "bader_charge_e": -1.33}}, "mean_anion_shifts_from_fluorite_A": {"tetragonal_along_a": 0.369, "polar_along_c": 0.606, "antipolar_along_c": 0.606}, "mean_stress_in_the_plane_GPa": 10.4}, "gap_eV": {"r²SCAN+rVV10": 3.18, "HSE06": 4.45}}}}, "easiest_uniform_route": {"r²SCAN+rVV10": "with the layers changing roles", "r²SCAN": "with the layers changing roles", "PBEsol": "with the layers changing roles", "LDA": "with the layers changing roles"}, "lowest_free_path_found": {"search": "PET-MAD relaxed 14 paths, towards 3 reversed states. The one that was kept, by its r²SCAN+rVV10 top, began as the route with the layers changing roles, taken as a moving front. It has 2 high summits in PET-MAD, of which r²SCAN+rVV10 refined 2.", "barrier_meV_per_formula_unit": {"r²SCAN+rVV10": 4.6, "r²SCAN": 1.0, "PBEsol": 3.8, "LDA": 8.6}, "note": "Its rows of oxygen are in step at its top, as at a saddle of uniform reversal, though a single atom can lead the motion there. That top is lower than the bands above found.", "PET-MAD": {"deepest_well_on_the_way_under_both_polar_states_meV_per_formula_unit": 65}, "r²SCAN+rVV10": {"barrier_eV_per_cell": 0.15, "rows_of_oxygen_at_the_top": {"under a fifth of the way": 0, "on their way": 1, "over four fifths of the way": 15}}, "top": {"r²SCAN+rVV10": {"a_b_c_A": [5.37, 5.141, 5.04], "angles_deg": [90.6, 87.8, 90.0], "volume_per_cation_site_A3": 34.76, "by_element": {"Ti": {"coordination": 5.3, "bond_A": 1.962, "bader_charge_e": 2.36}, "Zr": {"coordination": 6.3, "bond_A": 2.139, "bader_charge_e": 2.69}, "O": {"coordination": 3.2, "bond_A": 2.127, "bader_charge_e": -1.33}}, "mean_anion_shifts_from_fluorite_A": {"tetragonal_along_a": 0.407, "polar_along_c": -0.188, "antipolar_along_c": 0.256}, "mean_stress_in_the_plane_GPa": 5.1}, "gap_eV": {"r²SCAN+rVV10": 3.49, "HSE06": 4.75}}}, "changes": {"from": "ZrO2 with Ti on 6.25% of the cation sites, as a (001) film at 0% biaxial strain", "the barrier to uniform reversal with the layers changing roles, in meV per formula unit": "Not compared, as the two cases' bands pass by different structures halfway.", "the barrier to uniform reversal across the cation planes, in meV per formula unit": {"r²SCAN+rVV10": 19.4, "r²SCAN": 28.1, "PBEsol": 15.8, "LDA": 3.4, "HSE06": 32.1, "methods_agree_on_the_sign": "yes"}, "the barrier on the lowest free path found, in meV per formula unit": {"r²SCAN+rVV10": -23.6, "r²SCAN": -24.4, "PBEsol": -25.6, "LDA": -21.9, "methods_agree_on_the_sign": "yes", "note": "The two paths differ in kind, as only one has its rows in step at its top."}, "the polarisation that reverses by the tetragonal structure, in μC/cm²": {"r²SCAN+rVV10": -10.9, "r²SCAN": -11.2, "PBEsol": -10.5, "LDA": -8.9, "methods_agree_on_the_sign": "yes"}, "the polarisation that reverses across the cation planes, in μC/cm²": {"r²SCAN+rVV10": 6.3, "r²SCAN": 6.6, "PBEsol": 6.0, "LDA": 4.4, "methods_agree_on_the_sign": "yes"}}, "r²SCAN+rVV10_structure_at_the_top_with_the_layers_changing_roles": {"cell_A": [[10.739, 0.0, 0.0], [0.0, 10.282, 0.0], [0.39, -0.103, 10.077]], "fractional_positions": {"Ti": "0.0254 0.9867 0.0106; 0.2226 0.5057 0.2693", "Zr": "0.0168 0.0076 0.5004; 0.9905 0.2333 0.2402; 0.9768 0.2380 0.7557; 0.0236 0.5070 0.0029; 0.0075 0.4931 0.5117; 0.9858 0.7376 0.2542; 0.9881 0.7442 0.7488; 0.2389 0.0106 0.2457; 0.2265 0.0114 0.7593; 0.2636 0.2709 0.0243; 0.2658 0.2393 0.5016; 0.2357 0.5112 0.7431; 0.2695 0.7394 0.0024; 0.2605 0.7506 0.5041; 0.5095 0.9927 0.0158; 0.5154 0.0081 0.4974; 0.4942 0.2452 0.2495; 0.4740 0.2398 0.7564; 0.5208 0.5125 0.9965; 0.5168 0.4921 0.5116; 0.4860 0.7380 0.2531; 0.4834 0.7423 0.7420; 0.7422 0.0070 0.2416; 0.7238 0.0137 0.7532; 0.7616 0.2608 0.0122; 0.7681 0.2399 0.4968; 0.7364 0.5109 0.2535; 0.7387 0.5137 0.7454; 0.7669 0.7474 0.0012; 0.7640 0.7569 0.5098", "O": "0.1439 0.1379 0.1237; 0.1146 0.1421 0.3777; 0.1365 0.1453 0.6326; 0.0663 0.1068 0.8755; 0.0884 0.3933 0.1644; 0.1844 0.4057 0.4241; 0.0721 0.4043 0.6790; 0.1845 0.4083 0.9156; 0.1508 0.6331 0.1332; 0.0905 0.6214 0.3746; 0.1366 0.6402 0.6239; 0.1124 0.6460 0.8778; 0.0755 0.9014 0.1727; 0.1812 0.9026 0.4138; 0.0745 0.9019 0.6647; 0.1829 0.9051 0.9321; 0.3924 0.1257 0.1238; 0.3638 0.1067 0.3745; 0.3848 0.1065 0.6269; 0.3200 0.1429 0.8725; 0.3288 0.3720 0.1893; 0.4351 0.3389 0.4244; 0.3258 0.3527 0.6639; 0.4334 0.3512 0.9305; 0.4047 0.6273 0.1115; 0.3335 0.6198 0.3568; 0.3871 0.6126 0.6141; 0.3615 0.6104 0.8676; 0.3352 0.8610 0.1620; 0.4310 0.8429 0.4279; 0.3178 0.8457 0.6778; 0.4296 0.8489 0.9134; 0.6436 0.1362 0.1208; 0.6148 0.1403 0.3714; 0.6349 0.1453 0.6240; 0.5723 0.1163 0.8700; 0.5857 0.3969 0.1613; 0.6837 0.4003 0.4237; 0.5726 0.4058 0.6830; 0.6875 0.4121 0.9178; 0.6478 0.6394 0.1242; 0.5908 0.6218 0.3704; 0.6395 0.6382 0.6197; 0.6114 0.6468 0.8705; 0.5783 0.9005 0.1782; 0.6831 0.9070 0.4180; 0.5745 0.9001 0.6621; 0.6833 0.9068 0.9281; 0.8981 0.1015 0.1086; 0.8654 0.1078 0.3659; 0.8861 0.1094 0.6200; 0.8186 0.1487 0.8572; 0.8321 0.3448 0.1802; 0.9356 0.3410 0.4152; 0.8299 0.3572 0.6585; 0.9354 0.3506 0.9279; 0.8963 0.6061 0.1264; 0.8434 0.6226 0.3748; 0.8896 0.6174 0.6233; 0.8624 0.6188 0.8727; 0.8259 0.8415 0.1741; 0.9332 0.8475 0.4257; 0.8227 0.8500 0.6810; 0.9368 0.8585 0.9268"}}, "notes_on_the_results": {"doubts": ["In r²SCAN+rVV10 the band by the tetragonal structure falls into another phase, and has its top between two forms of that, so its top (20.7 meV per formula unit) isn't counted as this route's barrier, and nor are the other methods'.", "In r²SCAN+rVV10 the band with the layers changing roles passes through a structure 54 meV per formula unit below both polar states. The barrier that is given counts from the start, and the climb out of that structure is larger.", "On the route with the layers changing roles none of HSE06's inner points lies above the start, so it's given no barrier.", "The free path reaches the same state as the route with the layers changing roles over a lower top whose rows are also in step, so that band's barrier may be only an upper bound. The rest of the free path needn't be uniform, though.", "In PET-MAD the free path passes through a structure 65 meV per formula unit below both polar states. The barrier that is given counts from the start, and the climb out of that structure is larger.", "The structure found as the free path's top lies no higher than an end of its path in HSE06 (-2.8 meV per formula unit), so it's no top there, and isn't given as a barrier."]}, "run_times": ["tighter r²SCAN+rVV10 relaxations of the phases in our DFT code, 5 runs (96 atoms): 41 to 163 s each on 8 vCPUs (AMD EPYC, Intel Xeon).", "one route's r²SCAN+rVV10 relaxations and elastic bands in our DFT code, with starts and steps from PET-MAD, 3 runs (96 atoms): 1,617 to 5,834 s each on 8 vCPUs (Intel Xeon).", "a search for paths with PET-MAD, and its r²SCAN+rVV10 saddles in our DFT code, 2 runs (96 atoms): 893 to 1,434 s each on 16 vCPUs (Intel Xeon).", "r²SCAN+rVV10 single points in our DFT code, with a search for lower electronic states and Bader charges (96 atoms): 1,913 s on 8 vCPUs (Intel Xeon).", "the phases, bands and saddle relaxed again in r²SCAN, in our DFT code, with steps from PET-MAD (96 atoms): 3,058 s on 8 vCPUs (Intel Xeon).", "tighter r²SCAN relaxations of the phases in our DFT code (96 atoms): 424 s on 8 vCPUs (Intel Xeon).", "r²SCAN single points in our DFT code, with a search for lower electronic states (96 atoms): 1,053 s on 8 vCPUs (Intel Xeon).", "the phases, bands and saddle relaxed again in PBEsol, in our DFT code, with steps from PET-MAD (96 atoms): 2,060 s on 8 vCPUs (AMD EPYC).", "tighter PBEsol relaxations of the phases in our DFT code (96 atoms): 265 s on 8 vCPUs (Intel Xeon).", "PBEsol single points in our DFT code, with a search for lower electronic states (96 atoms): 218 s on 8 vCPUs (Intel Xeon).", "the phases, bands and saddle relaxed again in LDA, in our DFT code, with steps from PET-MAD (96 atoms): 3,277 s on 8 vCPUs (Intel Xeon).", "tighter LDA relaxations of the phases in our DFT code (96 atoms): 255 s on 8 vCPUs (Intel Xeon).", "LDA single points in our DFT code, with a search for lower electronic states (96 atoms): 212 s on 8 vCPUs (Intel Xeon).", "HSE06 single points in our DFT code, with a search for lower electronic states (96 atoms): 4,977 s on 16 vCPUs (Intel Xeon).", "r²SCAN+rVV10 single points in our DFT code, with a search for lower electronic states and Berry phases (96 atoms): 2,601 s on 8 vCPUs (AMD EPYC).", "r²SCAN single points in our DFT code, with a search for lower electronic states and Berry phases (96 atoms): 4,827 s on 8 vCPUs (Intel Xeon).", "PBEsol single points in our DFT code, with a search for lower electronic states and Berry phases (96 atoms): 2,755 s on 8 vCPUs (Intel Xeon).", "LDA single points in our DFT code, with a search for lower electronic states and Berry phases (96 atoms): 1,004 s on 8 vCPUs (Intel Xeon).", "HSE06 single points in our DFT code, with a search for lower electronic states (96 atoms): 96 s on one H100."]}